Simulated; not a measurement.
{"formula": "Na2TiVO5", "space_group": "Cmc2_1", "property": "electric field gradients and quadrupole couplings", "method": {"name": "r²SCAN+U (U = 1.4 eV on Ti and 1 eV on V)", "program": "dft", "known_error": "In our tests on 74 crystals, none a known magnet or with a U, 83 quadrupole couplings lay typically 10% from the measured ones, but small ones can be far off, and in four salts with nearly degenerate d orbitals Fe's Mössbauer splittings were mostly 1.6 to 3 times too large."}, "notes": ["The gradients are for atoms at rest. Vzz is the tensor's principal value of largest size. A coupling is the size of eQVzz/h, for the isotope's tabulated quadrupole moment Q (Stone, IAEA, INDC(NDS)-0833, 2021). A site's number counts its element's sites in the structure's order.", "The gradients are those of the magnetic state, whose order, uneven filling of the orbitals or slight distortion can give a site a gradient or an asymmetry that the structure's symmetry forbids. Where it makes a site's atoms differ, the largest is given. An NQR line leaves out the hyperfine field of that order, which would split it.", "The remaining notes are on the crystal's structure and ground state.", "r²SCAN+U can choose the wrong magnetic order, or give one to a crystal that really has none.", "A U can give moments to a compound with one d electron that really has none, as it does the metal SrVO₃, and VO₂, whose ions really pair."], "caution": "Some of these results are doubtful; see the notes after them.", "structure": {"cell": {"a": 3.073, "b": 12.229, "c": 11.255}, "sites": [["Na", "4a", 0, 0.0795, 0], ["Na", "4a", 0, 0.1609, 0.3752], ["Ti", "4a", 0, 0.234, 0.6355], ["V", "4a", 0, 0.4682, 0.2292], ["O", "4a", 0, 0.0586, 0.6389], ["O", "4a", 0, 0.2677, 0.0251], ["O", "4a", 0, 0.3075, 0.2481], ["O", "4a", 0, 0.3779, 0.6686], ["O", "4a", 0, 0.4959, 0.8726]], "relaxed_in": "r²SCAN+U (U = 1.4 eV on Ti and 1 eV on V)", "starting_structure": "a calculated one from the Alexandria database"}, "values": {"sites": {"Na1": {"Vzz_1e21_V_per_m2": 1.05, "asymmetry": 0.8, "Vzz_axis": "along a", "isotope": "23Na", "quadrupole_coupling_size_MHz": 2.65, "highest_NQR_line_MHz": 1.46}, "Na2": {"Vzz_1e21_V_per_m2": -0.71, "asymmetry": 0.35, "Vzz_axis": "at 21° to its shortest bond (to O)", "isotope": "23Na", "quadrupole_coupling_size_MHz": 1.79, "highest_NQR_line_MHz": 0.912}, "Ti": {"Vzz_1e21_V_per_m2": 3.98, "asymmetry": 0.03, "isotope": "49Ti", "quadrupole_coupling_size_MHz": 23.8, "highest_NQR_line_MHz": 5.1}, "V": {"Vzz_1e21_V_per_m2": 4.24, "asymmetry": 0.29, "isotope": "51V", "quadrupole_coupling_size_MHz": 5.33, "highest_NQR_line_MHz": 1.13}, "O1": {"Vzz_1e21_V_per_m2": -5.38, "asymmetry": 0.34, "isotope": "17O", "quadrupole_coupling_size_MHz": 3.33, "highest_NQR_line_MHz": 0.978}, "O2": {"Vzz_1e21_V_per_m2": 2.6, "asymmetry": 0.98, "isotope": "17O", "quadrupole_coupling_size_MHz": 1.61, "highest_NQR_line_MHz": 0.428}, "O3": {"Vzz_1e21_V_per_m2": -1.33, "asymmetry": 0.48, "isotope": "17O", "quadrupole_coupling_size_MHz": 0.824, "highest_NQR_line_MHz": 0.237}, "O4": {"Vzz_1e21_V_per_m2": -2.84, "asymmetry": 0.63, "isotope": "17O", "quadrupole_coupling_size_MHz": 1.76, "highest_NQR_line_MHz": 0.495}, "O5": {"Vzz_1e21_V_per_m2": -0.22, "asymmetry": 0.97, "isotope": "17O", "quadrupole_coupling_size_MHz": 0.139, "highest_NQR_line_MHz": 0.037}}}, "ground_state": {"method": "r²SCAN+U", "program": "dft", "energy_above_hull_meV_per_atom": 45, "magnetic_order": "ferromagnetic", "kind_of_order_is_decided_in_this_method": false}, "notes_on_the_results": {"notes": ["Where the asymmetry is near 1, Vzz's sign and axis say little.", "The remaining notes are on the crystal's structure and ground state.", "The magnetic order is undecided, since the lowest states are too close to rank with confidence.", "The electrons with a U may settle in several states, and this is the lowest that a search found in this cell."]}, "run_times": {"this_property": ["r²SCAN+U single point with electric field gradients (18 atoms, 192 k-points, spin-polarised): 38 s on 16 vCPUs (Intel Xeon)."]}}